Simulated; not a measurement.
{"formula": "La3Ir2Pd2Sn4", "space_group": "Immm", "property": "orbital make-up of the electronic states", "method": {"name": "r²SCAN, with Löwdin's projections of the states", "program": "our DFT code", "known_error": "In our tests on 61 crystals, our DFT code and VASP agreed within 0.05 eV on a centre and 1 point on a share nine times in ten, but another choice of orbitals often changes a share by 10 to 60% of itself, and typically moves a centre by 0.1 eV, or by 0.3 for an early metal's d and 0.7 for a metal's p."}, "notes": ["Our DFT code projects the states on free atoms' orbitals, made orthogonal by Löwdin's method, and our own script averages over energy, so counts and shares are approximate.", "A shell's centre is the mean energy of the middle 80% of its filled states, over all its element's atoms, and its marks are the means around their 10% and 90% points. Its count includes its share of the bonds, so a formally empty shell has one too.", "Energies are from the Fermi level, and states are counted down to −12 eV, or −17 for La 5d, Sn 5s and Sn 5p. A shell may have gaps between its marks, so its centre is a mean and needn't be a level. Weight in a distant band can pull a mark far out, and the centre too.", "Densities of states are of both spins, and are converged to about 5%, except beside narrow peaks and in dips. Those at the Fermi level are averaged over about 0.1 eV, so beside a steep edge they take in its tail.", "The rest of the states lies in shells that aren't named, such as most elements' outer s, or in no orbital, as between the atoms. Most metals' empty p shells aren't projected on, so their neighbours' counts and shares take in part of that weight.", "The d shell of La is wide enough to take in part of the neighbours' states, so its weight in the filled states and at the Fermi level can be too high.", "The f shell of La is empty in the free atom, so its count is mixed in from other states, and its weight in the filled states and at the Fermi level depends much on the projection.", "These states are calculated without spin–orbit coupling, which would split Ir 5d and Sn 5p."], "structure": {"cell": {"a": 4.3, "b": 4.61, "c": 26.842}, "sites": [["La", "2a", 0, 0, 0], ["La", "4j", 0.5, 0, 0.3472], ["Ir", "4i", 0, 0, 0.2521], ["Pd", "4j", 0.5, 0, 0.0989], ["Sn", "4i", 0, 0, 0.4472], ["Sn", "4j", 0.5, 0, 0.1964]], "relaxed_in": "r²SCAN", "starting_structure": "a calculated one from the Open Quantum Materials Database"}, "values": {"filled_shells": {"La 5d": {"electrons_per_atom": 2.0, "centre_eV": -2.3, "lower_mark_eV": -6.6, "upper_mark_eV": -0.3}, "La 4f": {"electrons_per_atom": 0.2, "centre_eV": -1.66, "lower_mark_eV": -4.3, "upper_mark_eV": -0.2}, "Ir 5d": {"electrons_per_atom": 8.1, "centre_eV": -2.75, "lower_mark_eV": -4.6, "upper_mark_eV": -1.3}, "Pd 4d": {"electrons_per_atom": 9.3, "centre_eV": -3.06, "lower_mark_eV": -4.1, "upper_mark_eV": -2.0}, "Sn 5s": {"electrons_per_atom": 1.3, "centre_eV": -7.81, "lower_mark_eV": -9.1, "upper_mark_eV": -3.4}, "Sn 5p": {"electrons_per_atom": 2.8, "centre_eV": -2.73, "lower_mark_eV": -5.1, "upper_mark_eV": -0.5}}, "states_at_the_fermi_level_per_eV_per_atom": 0.54, "mean_states_per_eV_per_atom_in_ranges_from_the_fermi_level": {"−1.5 to 0 eV": 0.61, "−0.3 to 0 eV": 0.54, "0 to 0.3 eV": 0.49, "0 to 1.5 eV": 0.56}, "shares_at_the_fermi_level_percent": {"La 5d": 41, "Sn 5p": 28, "Ir 5d": 12, "Pd 4d": 6, "La 4f": 4, "Sn 5s": 1, "the rest": 8}, "states_at_the_fermi_level_per_eV_per_atom_of_its_element": {"La 5d": 0.82, "La 4f": 0.087, "Ir 5d": 0.35, "Pd 4d": 0.18, "Sn 5s": 0.017, "Sn 5p": 0.42}}, "ground_state": {"method": "r²SCAN", "program": "our DFT code", "energy_above_hull_meV_per_atom": 63, "magnetic_order": "none"}, "notes_on_the_results": {"notes": ["Within 1.5 eV of the Fermi level the density of states, per eV and atom and averaged over about 0.1 eV, is highest (0.81) at +0.75 eV. Within 1.5 eV of the Fermi level it is lowest (0.39) at +1.25 eV."]}, "run_times": {"this_property": ["Our DFT code, r²SCAN single point with density of states (11 atoms, 9×9×9 k-mesh, 16×16×16 k-mesh for the density of states): 69 s on 16 vCPUs (AMD EPYC)."]}}